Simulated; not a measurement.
{"formula": "MgMnP2O7", "space_group": "P2_1/c", "property": "orbital make-up of the electronic states", "method": {"name": "r²SCAN+U (U = 1.7 eV on Mn), with Löwdin's projections of the states", "program": "our DFT code", "known_error": "In our tests on eleven compounds of Cr to Ni, VASP's U, which acts on other orbitals than our DFT code's, gave the d states 1 to 9 points more of the valence edge, in one made the lowest empty state another band's, and moved the d states' centre up by up to 0.4 eV and the anion's p down by up to 0.6 in the five where those were compared, while another choice of orbitals often changes a share by 10 to 60% of itself."}, "notes": ["Our DFT code projects the states on free atoms' orbitals, made orthogonal by Löwdin's method, and our own script averages over energy, so counts and shares are approximate.", "A shell's centre is the mean energy of the middle 80% of its filled states, over all its element's atoms, and its marks are the means around their 10% and 90% points. Its count includes its share of the bonds, so a formally empty shell has one too.", "Energies are from the valence-band top, and states are counted down to −12 eV. A shell may have gaps between its marks, so its centre is a mean and needn't be a level. Weight in a distant band can pull a mark far out, and the centre too.", "The U lowers the filled states of the shell that it acts on and raises the empty ones, so these figures depend on its size.", "The shares of the highest filled and the lowest empty state are means over any states that are degenerate with them. Those within 0.3 eV can differ, since a flatter band nearby can outweigh that state.", "The remaining notes are on the crystal's structure and ground state.", "In our tests on oxides of divalent Mn or Ni, the gap in r²SCAN with a U was mostly too narrow, by up to 1.8 eV.", "r²SCAN+U can choose the wrong magnetic order, or give one to a crystal that really has none."], "caution": "Some of these results are doubtful; see the notes after them.", "structure": {"cell": {"a": 7.043, "b": 8.491, "c": 9.107, "beta": 112.9}, "sites": [["Mg", "4e", 0.1967, 0.0607, 0.3173], ["Mn", "4e", 0.2638, 0.0685, 0.8952], ["P", "4e", 0.0301, 0.72, 0.9663], ["P", "4e", 0.4352, 0.7355, 0.2533], ["O", "4e", 0.0114, 0.0889, 0.656], ["O", "4e", 0.0404, 0.6183, 0.3961], ["O", "4e", 0.1226, 0.2231, 0.4523], ["O", "4e", 0.25, 0.6719, 0.0953], ["O", "4e", 0.3811, 0.2377, 0.296], ["O", "4e", 0.3765, 0.6064, 0.7956], ["O", "4e", 0.4651, 0.6096, 0.3801]], "relaxed_in": "r²SCAN+U (U = 1.7 eV on Mn)", "starting_structure": "a calculated one from the Materials Project"}, "values": {"filled_shells": {"Mn 3d": {"electrons_per_atom": 5.2, "centre_eV": -2.02, "lower_mark_eV": -4.8, "upper_mark_eV": -0.3}, "P 3p": {"electrons_per_atom": 1.1, "centre_eV": -6.56, "lower_mark_eV": -10.2, "upper_mark_eV": -3.6}, "O 2p": {"electrons_per_atom": 5.1, "centre_eV": -4.15, "lower_mark_eV": -7.8, "upper_mark_eV": -1.7}}, "shares_within_0.3_eV_of_the_valence_band_top_percent": {"Mn 3d": 56, "O 2p": 39, "P 3p": 1, "the rest": 4}, "shares_within_0.3_eV_of_the_conduction_band_bottom_percent": {"Mn 3d": 5, "O 2p": 3, "P 3p": 1, "the rest": 92}, "shares_of_the_highest_filled_state_percent": {"Mn 3d": 53, "O 2p": 42, "P 3p": 1, "the rest": 3}, "shares_of_the_lowest_empty_state_percent": {"Mn 3d": 3, "O 2p": 1, "the rest": 96}}, "ground_state": {"method": "r²SCAN+U", "program": "our DFT code", "energy_above_hull_meV_per_atom": 5, "magnetic_order": "antiferromagnetic"}, "notes_on_the_results": {"notes": ["What a shell has below the lowest energy that is counted, as in the 2s bands of N, O and F, is left out, so its count can be short. That limit may run through a band here, so the marks and centres of P 3p may depend on it.", "The rest of the states lies in shells that aren't named, such as most elements' outer s, or in no orbital, as between the atoms. At the conduction-band bottom it is so large that the named shells are a poor description. Most metals' empty p shells aren't projected on, so their neighbours' counts and shares take in part of that weight.", "The remaining notes are on the crystal's structure and ground state.", "The crystal lies 5 meV per atom above another structure of this formula, one from the Materials Project in space group C2."]}, "run_times": {"this_property": ["Our DFT code, r²SCAN+U single point with density of states (44 atoms, 36 k-points, 441-point k-mesh for the density of states, spin-polarised): 4.5 min on 16 vCPUs (AMD EPYC)."]}}